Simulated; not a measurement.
{"formula": "MgAl2O4", "space_group": "Pnma", "property": "point defect", "of": {"defect": "Mg on Al's site", "site": ["Al", "4c", 0.0585, 0.25, 0.3834]}, "method": {"name": "DD-RSH-CAM supercell at one k-point, with the atoms held where r²SCAN left them after a search in PBEsol, and corrected for its size", "program": "VASP 6.6.1, with our DFT code for the band gap and the permittivities, and pydefect 0.10.1 for the correction", "known_error": "This sort of defect wasn't checked systematically, but donors' levels deeper than 0.1 eV were 0.4 eV from measured ones on average, and anion vacancies' 0.2 eV."}, "notes": ["VASP then ran DD-RSH-CAM on four of the defect's structures and on the perfect cell, with the atoms held. Those are the states that were stable in r²SCAN or might become so, and the hybrid hasn't tested any other charge. The valence-band top is the perfect cell's highest level, moved by r²SCAN's step from its k-point to the true top, and the gap of 9.1 eV is DD-RSH-CAM's by our DFT code. DD-RSH-CAM's share of exact exchange falls from 100% at short range to 32% at long range, which is the inverse of the crystal's electronic permittivity, and is half way between at 0.3 Å.", "This Mg has no valence electron left to give once the defect's charge is −1, so at +1 the further holes are on the host's atoms. Only the nearest neighbours are listed, so longer bonds may be left out.", "The remaining notes are on the crystal's structure and ground state.", "The measured crystal that matches it was made under high pressure, and may be only metastable at normal pressure.", "A real form can lie above another if it is made at high pressure or temperature. DFT can also misrank two forms, as r²SCAN puts rutile above anatase, and hcp Co above bcc.", "The gap in r²SCAN is typically 20 to 30% too narrow, by our tests."], "caution": "Some of these results are doubtful; see the notes after them.", "structure": {"cell": {"a": 8.661, "b": 2.784, "c": 9.932}, "sites": [["Mg", "4c", 0.2451, 0.25, 0.1524], ["Al", "4c", 0.0585, 0.25, 0.3834], ["Al", "4c", 0.0868, 0.25, 0.8967], ["O", "4c", 0.0883, 0.25, 0.5706], ["O", "4c", 0.2992, 0.25, 0.8315], ["O", "4c", 0.3799, 0.25, 0.5292], ["O", "4c", 0.4638, 0.25, 0.2838]], "relaxed_in": "r²SCAN", "starting_structure": "a measured one from the Crystallography Open Database"}, "values": {"host_band_gap_eV": 9.07, "stable_charges": [1, 0, -1], "further_charges_may_be_stable": true, "transition_levels": [{"charges": "+1/0", "above_valence_band_eV": 0.63, "below_conduction_band_eV": 8.44}, {"charges": "0/-1", "above_valence_band_eV": 2.08, "below_conduction_band_eV": 6.99}]}, "ground_state": {"method": "r²SCAN", "program": "our DFT code", "energy_above_hull_meV_per_atom": 90, "magnetic_order": "none"}, "notes_on_the_results": {"notes": ["Charges from +1 to −1 were calculated, in a supercell of 112 atoms whose images lie 10.3 Å apart. There, at one mean-value k-point, away from Γ, VASP relaxed ten defect structures with PBEsol, and then, with r²SCAN, the best at each charge that the defect held. A relaxation stops, often at its first step in the second functional, once it is predicted to gain under 4 meV more in the first or 8 meV in the second, and that gain is counted. One that runs out of steps may have up to 50 meV left. The size correction (after Kumagai and Oba) uses a static permittivity of 12 to 20 by axis. Of two sites it is on the one that is lowest at a charge of −1, by 0.28 eV in PBEsol. Its other charges were started only there, and on another site its levels may differ.", "As the Fermi level rises through the gap, the defect's charge goes from +1 to 0, then −1. (+1/0) lies 0.63 eV above the valence-band top and 8.44 eV below the conduction-band bottom. (0/−1) lies 2.08 eV above the valence-band top and 6.99 eV below the conduction-band bottom.", "Counting from the valence-band top, the study from r²SCAN's energies, in HSE06's gap of 7.1 eV, has (0/−1) at 1.53 eV. That puts (0/−1) 5.60 eV below HSE06's conduction-band bottom. That study's energy at a charge of 0 isn't plain r²SCAN's, whose self-interaction tends to spread a carrier. The trapped hole's energy is taken from its orbital, as calculated in the same structure without that carrier.", "At a charge of −1, it has 6 O at 1.97 to 2.06 Å, where Al had 6 O at 1.85 to 1.94 Å. At a charge of 0, with one unpaired electron and 87% of the atoms' spin on two O, it has 6 O at 1.95 to 2.22 Å, where Al had 6 O at 1.85 to 1.94 Å. At a charge of +1, it has 6 O at 1.87 to 2.16 Å, where Al had 6 O at 1.85 to 1.94 Å, and lies 0.3 Å off the site, and one O atom has moved 0.8 Å off its site, and two O have formed a bond of 1.58 Å.", "At a charge of +1, DD-RSH-CAM leaves a force of 1.9 eV/Å, net of any in the perfect cell, on an atom, so that state might gain up to some tenths of an eV by relaxing. With self-interaction taken out, the study in r²SCAN traps a hole 1.53 eV from the valence-band top, at a charge of 0. Methods can differ by half an eV or more on such a carrier, even on one structure.", "No starting structure put a second hole into the first one's distortion, so a state with two may lie lower than any here, which would deepen its level or add one.", "In the study in r²SCAN, the last hole at a charge of +1 is bound hardly more deeply, if at all, than one that traps itself in the perfect crystal, which gains 1.00 eV with its self-interaction avoided. So it may belong or pass to the host, and that charge may not be stable. In our tests on nine oxides of Zn, Cd or main-group metals, DD-RSH-CAM's gap was always wider than the measured one, by 0.7 eV on average. So this gap may be too wide, and levels may lie nearer one edge or both than is given.", "The remaining notes are on the crystal's structure and ground state.", "The crystal lies 90 meV per atom above another structure of this formula, a measured one (COD 9005807) in space group Fd-3m."]}, "run_times": {"this_property": ["Our DFT code, r²SCAN DFPT permittivity and Born charges with their ground state (28 atoms, 40 k-points, further k-points of its own for the field's response): 14 s on 16 vCPUs (AMD EPYC).", "Our DFT code, RPA@r²SCAN dielectric matrix at one q-point with its ground state (28 atoms, 3 k-points, 999 empty bands, 150 eV screening cutoff): 22 s on 16 vCPUs (AMD EPYC).", "Our DFT code, DD-RSH-CAM single point (28 atoms, 24 k-points): 47 s on 16 vCPUs (AMD EPYC).", "Our DFT code, r²SCAN single point (28 atoms, 40 k-points): 9 s on 4 vCPUs (AMD EPYC).", "Our DFT code, HSE06 single point (28 atoms, 24 k-points): 32 s on 16 vCPUs (AMD EPYC).", "Our DFT code, r²SCAN single point with band energies (28 atoms, 108 k-points, bands at 4 k-points): 39 s on 4 vCPUs (Intel Xeon).", "Our DFT code, r²SCAN DFPT Γ-point phonons, permittivity and Born charges with their ground state (28 atoms, 40 k-points, further k-points of its own for the field's response): 45 s on 16 vCPUs (AMD EPYC).", "pydefect, finite-size charge corrections, 20 runs: 2 to 4 s each on 4 vCPUs, summing to 45 s.", "Its runs, timed or not, include those on the perfect crystal, and the semilocal search for the defect's structures."]}}